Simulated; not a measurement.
{"formula": "SrNb4O6", "space_group": "P4/mmm", "property": "phonon-limited electrical resistivity", "method": {"name": "Harmonic phonons and their coupling to the electrons by linear response in r²SCAN, without spin–orbit coupling, and then the Boltzmann equation, whose result our own script scales to the converged plasma energy", "program": "dft", "known_error": "In our tests it gave 0.35 to 1.6 times the measured resistivities of 37 compounds, and typically 0.85 times."}, "notes": ["The mesh of phonons stands for a supercell 16 Å wide. The electrons' smearing of 0.4 eV, with which the phonons were calculated, can hide a weak charge-density wave. For the sums over the Fermi surface, the phonons and their coupling were interpolated onto a much denser mesh.", "The resistivity that is given without an axis is the inverse of the conductivity's mean over directions, the mean free path is a mean too, and the plasma energy a root mean square.", "In our tests on 20 superconductors, λ in r²SCAN was typically 1.5 times the value inferred from experiment."], "caution": "The crystal's structure or ground state is in some doubt; see the notes after the results.", "structure": {"cell": {"a": 4.172, "c": 16.238}, "sites": [["Sr", "2g", 0, 0, 0.125], ["Nb", "1c", 0.5, 0.5, 0], ["Nb", "1d", 0.5, 0.5, 0.5], ["Nb", "2h", 0.5, 0.5, 0.2485], ["Nb", "4i", 0, 0.5, 0.3685], ["O", "2e", 0, 0.5, 0.5], ["O", "2f", 0, 0.5, 0], ["O", "2g", 0, 0, 0.3738], ["O", "2h", 0.5, 0.5, 0.119], ["O", "4i", 0, 0.5, 0.2378]], "relaxed_in": "r²SCAN", "starting_structure": "a calculated one from the Materials Project"}, "values": {"resistivity_300K_microohm_cm": 39, "resistivity_by_axis_300K_microohm_cm": {"a": 27, "c": 790}, "resistivity_rise_300K_percent_per_K": 0.42, "resistivity_77K_microohm_cm": 3.5, "resistivity_of_8nm_wire_along_best_of_three_axes_300K_microohm_cm": 40, "current_weighted_mean_free_path_300K_nm": 7.0, "drude_lifetime_300K_fs": 13, "electronic_thermal_conductivity_by_wiedemann_franz_300K_W_per_m_K": 19, "plasma_energy_eV": 3.1, "plasma_energy_by_axis_eV": {"a": 3.7, "c": 0.63}, "root_mean_square_fermi_speed_1e6_m_per_s": 0.47, "states_of_both_spins_at_fermi_level_per_eV_per_atom": 0.21, "electron_phonon_coupling_lambda": 0.35, "transport_electron_phonon_coupling": 0.37, "phonon_energy_below_which_half_of_the_transport_coupling_lies_meV": 27, "phonon_energy_below_which_half_of_the_resistivity_at_77K_lies_meV": 21}, "ground_state": {"method": "r²SCAN", "program": "dft", "energy_above_hull_meV_per_atom": 12, "magnetic_order": "none"}, "notes_on_the_results": {"notes": ["In μΩ cm, the resistivity is 1207 times the transport coupling, λ_tr, over the square of the plasma energy in eV, times 0.86 for how fully 300 K excites the phonons, and times 0.94 for the rest: the current favours the states that scatter least, and the bands change within kT of the Fermi level. The rise with temperature and the value at 77 K are by Ziman's formula, which at 77 K lay 10 to 80% above the full Boltzmann equation in our tests.", "The wire is a square one along a, the best of three directions at right angles, whose walls scatter every electron diffusely. Wires in other directions may differ: in our two tests on cubic metals, they gave up to 7% more in NiAl, and about twice as much in ReO₃.", "The mean free path isn't scaled to the converged plasma energy, and its convergence with the mesh for the Fermi surface wasn't checked. With an eighth of the points on the mesh for the Fermi surface, the resistivity comes out within 1%, and the wire's differs by under 1%. The full mesh's density of states is within 3% of the converged one. There were 2 runs, in which the phonons' mesh, the k-points and the Fermi surface's mesh stood for supercells of the following widths. At 13, 38 and 100 Å, some phonons came out imaginary between the calculated wavevectors. The run at 16, 32 and 97 Å gave this result. Since another run had very soft or imaginary phonons, the crystal may be nearly unstable, and the result is rougher than usual. At q = (0, 0, 0.5), q = (0.5, 0, 0.5) and q = (0.5, 0.5, 0.5) in the reciprocal axes of the cell that is given, where a distortion would double the primitive cell, the phonons are merely interpolated, so an instability there could be missed.", "The remaining notes are on the crystal's structure and ground state.", "Another structure of this formula, in space group P4/mmm too but with its atoms arranged differently, lies 7 meV per atom below the crystal."]}, "run_times": {"this_property": ["r²SCAN single point (22 atoms, 32 k-points): 8 s on 4 vCPUs (AMD EPYC).", "r²SCAN single point (22 atoms, 288 k-points): 11 s on 16 vCPUs (AMD EPYC).", "r²SCAN relaxation (22 atoms, 243 k-points, 5 steps): 21 s on 16 vCPUs (AMD EPYC).", "r²SCAN DFPT electron–phonon coupling with its ground state, Boltzmann resistivity and Eliashberg equations, stopped early after an imaginary phonon (22 atoms, 243 k-points, 9-point q-mesh): 15 h on 60 vCPUs (Intel Xeon).", "r²SCAN DFPT electron–phonon coupling with its ground state, Boltzmann resistivity and Eliashberg equations (22 atoms, 128 k-points, 16-point q-mesh, 3,456-point fine k- and q-mesh): 63 min on 60 vCPUs (Intel Xeon).", "Together these used 973 vCPU-hours."]}}